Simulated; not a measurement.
{"series": "CHCHCCHO*, on the clean faces of conductors", "what_changes": "the face", "about": "These values are gathered from the members' own records, and the series may have further members that aren't given here. A pair of members is compared in the methods that have both. The methods disagree on it if two put it in opposite orders, each by more than any stated margin, and it's otherwise too close to tell if one is within that margin. Signs are counted likewise. A percentage is null where the mean size is within the margin. Agreement between methods doesn't show that they're right.", "quantities": [{"quantity": "the energy of 4 CH4(g) + H2O(g) → CHCHCCHO* + 7.5 H2(g), in eV", "methods_and_checks": ["Plane-wave PAW DFT. rev-vdW-DF2 made the structures and vibrations, from starts that learned potentials proposed, and r²SCAN+rVV10, optB88-vdW and RPBE are single points on those structures. optB88-vdW is close kin to rev-vdW-DF2, so their agreement shows little, and RPBE has no dispersion, so it binds large fragments too weakly. A star marks what is adsorbed. Each fragment is alone in its cell on a clean face, where a film that grows is crowded and rough. Energies are electronic, with no zero-point energy unless they say so. Against 9 binding energies of H, O and small molecules on Ru, Rh and Ir, derived from measurements, the mean absolute error was 0.33 eV (29% of the mean size) in rev-vdW-DF2, 0.49 (43%) in r²SCAN+rVV10, 0.33 (29%) in optB88-vdW and 0.29 (25%) in RPBE. In rev-vdW-DF2, all of them were too strong. RPBE's error is mostly that of NH₃ and two alkanes, which it binds too weakly or not at all. In rev-vdW-DF2, 7 differences between them of over 0.2 eV (0.61 on average) were 25% off, and 100% had the right sign. So rev-vdW-DF2 missed our pass mark (0.2 eV and 25%, with differences under 50% off and 85% right in sign). Trends between faces are barely tested. No measured case had a halogen, a precursor or a large ligand, or was on Mo or a compound."], "members": [{"member": "Cu(111)", "rev-vdW-DF2": 6.02, "r²SCAN+rVV10": 6.25, "optB88-vdW": 5.96, "RPBE": 7.64}, {"member": "Ir(100)", "rev-vdW-DF2": 3.02, "r²SCAN+rVV10": 3.2, "optB88-vdW": 3.1, "RPBE": 4.93}, {"member": "Ir(111)", "rev-vdW-DF2": 3.95, "r²SCAN+rVV10": 4.24, "optB88-vdW": 4.05, "RPBE": 5.79}, {"member": "Rh(100)", "rev-vdW-DF2": 3.43, "r²SCAN+rVV10": 3.67, "optB88-vdW": 3.46, "RPBE": 5.37}, {"member": "Ru(10-15)", "rev-vdW-DF2": 3.12, "r²SCAN+rVV10": 3.44, "optB88-vdW": 3.2, "RPBE": 5.14}], "agreement": {"margin": 0.05, "all methods but RPBE": {"on_each_member's_sign": {"agree": 5, "disagree": 0}, "on_each_pair's_order": {"agree": 10, "disagree": 0}}, "all methods": {"on_each_member's_sign": {"agree": 5, "disagree": 0}, "on_each_pair's_order": {"agree": 10, "disagree": 0}}, "r²SCAN+rVV10 against rev-vdW-DF2": {"on_each_member's_sign": {"agree": 5, "disagree": 0}, "on_each_pair's_order": {"agree": 10, "disagree": 0}, "mean_difference": 0.252, "mean_absolute_difference_as_percent_of_the_mean_size": 6.4, "mean_absolute_difference_in_changes_between_members_as_percent_of_their_mean_size": 5.0}, "optB88-vdW against rev-vdW-DF2": {"on_each_member's_sign": {"agree": 5, "disagree": 0}, "on_each_pair's_order": {"agree": 10, "disagree": 0}, "mean_difference": 0.046, "mean_absolute_difference_as_percent_of_the_mean_size": 1.8, "mean_absolute_difference_in_changes_between_members_as_percent_of_their_mean_size": 5.4}, "RPBE against rev-vdW-DF2": {"on_each_member's_sign": {"agree": 5, "disagree": 0}, "on_each_pair's_order": {"agree": 10, "disagree": 0}, "mean_difference": 1.87, "mean_absolute_difference_as_percent_of_the_mean_size": 47.7, "mean_absolute_difference_in_changes_between_members_as_percent_of_their_mean_size": 13.2}}}]}